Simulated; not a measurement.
{"step": "RuCp2* → Ru(cyclo[CCHCHCHCH])(Cp)* + H*", "abbreviations": {"Cp": "cyclopentadienyl, C5H5"}, "face": "RuAl(110)", "about": "Part of a network of reactions for the thermal atomic layer deposition of RuAl on itself. The slab was cut from the crystal at rev-vdW-DF2's lattice (a = 2.993 Å), and is 6.3 Å thick, with its lowest 50% of atoms held and Al and Ru outermost. In rev-vdW-DF2 its surface energy is 42% above that of the lowest face that was tried, (100), at chemical potentials midway between those of the film's equilibria with its two neighbouring solids. In rev-vdW-DF2's tests of this slab with Cl, CO and an adatom, a finer k-mesh than the energies' moved an energy of adsorption by up to 0.007 eV (0.4%), a wider cell (where the site was the same) by 0.01 eV (0.6%), and more held layers by 0.05 eV (2.7%), where the percentages are of those energies' mean size. The clean slab has no moment in rev-vdW-DF2, but r²SCAN+rVV10 has a magnetic state that is 1 meV an atom lower, which isn't used.", "method": "Plane-wave PAW DFT in our DFT code. rev-vdW-DF2 made the structures and vibrations, from starts that learned potentials proposed, and r²SCAN+rVV10, optB88-vdW and RPBE are single points on those structures. optB88-vdW is close kin to rev-vdW-DF2, so their agreement shows little, and RPBE has no dispersion, so it binds large fragments too weakly. A star marks what is adsorbed. Each fragment is alone in its cell on a clean face, where a film that grows is crowded and rough. Energies are electronic, with no zero-point energy unless they say so. The slab is Al56Ru56, with its lowest 56 atoms held, in a cell of 1.77 nm² by 27.5 Å, with a dipole correction. Its k-mesh is 2×2 shifted for structures and 3×3 shifted for energies, which are extrapolated from a Gaussian smearing of 0.2 eV. Each energy had a search for lower electronic states. rev-vdW-DF2's also tested for a magnet, and the other methods have spin only where it found one. Wavenumbers are with the slab held still, so by the reduced mass the stretch of a bond to one of its atoms is too low, by up to about half where that atom is much the lighter. Reactants and products are each at their lowest found, and apart, from runs that aren't among those timed here. For a metal complex that any cycle doses, a whole silane, H2, O2, O3 and N2O, that is only among the forms in which it lands from the gas. Free molecules and solids were relaxed in rev-vdW-DF2 too, in cells and meshes of their own, and each method has one cutoff for them and the slab. Atoms count as bonded within 1.22 times the sum of their covalent radii plus 0.1 Å, and hollows of different stacking aren't told apart.", "search": "The learned potential PET-MAD began 18 scans and 40 guesses with the bonds half made, and refined the lowest, which it also tried at 24 other places. Another learned potential climbed from 32 copies of the lowest tops. DFT tried 4 of the lowest paths, and a lower one may exist. Moves between sites and conformers are taken to be faster than the step. One calculator jumped between all these structures, which is the likely cause of any warning on its trajectory's energy.", "known_errors": ["Against 15 barriers of small molecules on Ru, Rh, Ir and NiAl, derived from measurements (three are those of functionals that match molecular beams, one of them RPBE), the mean absolute error was 0.41 eV (46% of the mean size) in rev-vdW-DF2, 0.50 (55%) in r²SCAN+rVV10, 0.35 (39%) in optB88-vdW and 0.16 (18%) in RPBE. On average rev-vdW-DF2 put the 7 from the gas 0.56 eV (77%) too low, the 5 splittings on the surface 0.29 eV (31%) too low and the 3 recombinations 0.28 eV (22%) too high. In rev-vdW-DF2, 29 differences between them of over 0.2 eV (0.87 on average) were 58% off, and 86% had the right sign. So rev-vdW-DF2 missed our pass mark (0.2 eV and 25%, with differences under 50% off and 85% right in sign). RPBE met it. Trends between faces are barely tested. No measured case had a halogen, a precursor or a large ligand, or was on Mo or a silicide.", "In all 26 whole reactions that were checked against tabulated enthalpies (of metal halides, carbonyls and RuO₄), all four methods put the way from the gaseous precursor to the film too far uphill, by a mean 1.6 to 1.9 eV a molecule (47% to 57% of the mean size). Their spread doesn't show this error, and how it's shared among the steps is unknown.", "A random 162 steps were searched again on PET-MAD alone, about three times as hard and from another seed. In rev-vdW-DF2 its top was over 0.1 eV lower (about 14% of a typical barrier) in 24, and that much higher in 11. Only 10 of the lower ones were converged saddles that lead to the products, and those were at most 0.5 eV lower.", "As a test of the program alone, VASP made r²SCAN+rVV10 single points on the same structures for 1099 steps of smaller fragments without spin. Its barriers differed from our DFT code's by a mean 0.004 eV (0.6% of their mean size), and by at most 0.03."], "outcome": "The top is a saddle that was converged on DFT's forces, with a negative curvature along its mode. DFT relaxations from its two sides gave the structures before and after it. Those could stop at 0.05 eV/Å, so either may be a shelf and no true minimum.", "top_above_the_reactants_eV": {"rev-vdW-DF2": 0.25, "r²SCAN+rVV10": 0.23, "optB88-vdW": 0.32, "RPBE": 0.44, "range": "0.21 eV, 68% of their mean size (0.09 eV without RPBE)"}, "top_above_the_free_molecule_eV": {"rev-vdW-DF2": -0.61, "r²SCAN+rVV10": -0.78, "optB88-vdW": -0.55, "RPBE": 0.72, "range": "1.50 eV, 226% of their mean size (0.23 eV without RPBE)", "signs": "differ, but only by RPBE's"}, "reaction_energy_eV": {"rev-vdW-DF2": -2.0, "r²SCAN+rVV10": -2.13, "optB88-vdW": -1.89, "RPBE": -1.08, "range": "1.05 eV, 59% of their mean size (0.24 eV without RPBE)", "signs": "agree"}, "rates": {"about": "By transition-state theory, at kT/h over the highest in free energy of the top and the two sides, with no tunnelling, diffusion or count of equivalent paths. Where two fragments meet, a constant is per site, and is to be multiplied by both coverages. The adsorbate's atoms vibrate harmonically on a rigid slab, with imaginary modes and those under 50 cm⁻¹ raised to that, which understates the entropy of what is loosely bound.", "°C": [200, 300, 400], "forward": {"rev-vdW-DF2_zero_point_change_to_the_top_eV": -0.14, "rev-vdW-DF2_prefactor_over_the_top_at_300_°C_per_s": "5.9e+12", "log10_rate_constant_per_s": {"rev-vdW-DF2": [11.5, 11.8, 12.0], "r²SCAN+rVV10": [11.7, 12.0, 12.2], "optB88-vdW": [10.8, 11.2, 11.5], "RPBE": [9.5, 10.1, 10.6], "range": [2.2, 1.9, 1.6], "range_without_RPBE": [0.9, 0.8, 0.7]}}, "backward": {"rev-vdW-DF2_zero_point_change_to_the_top_eV": 0.0, "rev-vdW-DF2_prefactor_over_the_top_at_300_°C_per_s": "2.1e+13", "log10_rate_constant_per_s": {"rev-vdW-DF2": [-10.8, -6.5, -3.6], "r²SCAN+rVV10": [-11.9, -7.5, -4.4], "optB88-vdW": [-10.2, -6.1, -3.2], "RPBE": [-3.0, -0.1, 1.9], "range": [8.9, 7.4, 6.3], "range_without_RPBE": [1.7, 1.4, 1.2]}}, "from_the_gas": {"about": "Of an ideal gas that is trapped at every collision, and then either leaves or takes this step, on 15 sites a nm².", "collisions_per_site_and_s_at_10_Pa": [5300.0, 4800.0, 4500.0], "log10_chance_per_collision": {"rev-vdW-DF2": [0.0, 0.0, 0.0], "r²SCAN+rVV10": [0.0, 0.0, 0.0], "optB88-vdW": [0.0, 0.0, 0.0], "RPBE": [-10.1, -8.8, -7.9], "range": [10.1, 8.8, 7.9], "range_without_RPBE": [0.0, 0.0, 0.0]}}}, "in_rev-vdW-DF2": {"apart": {"RuCp2*": "C to 1 Ru (×2)", "Ru(cyclo[CCHCHCHCH])(Cp)*": "Ru to 1 Al and 2 Ru; C to 1 Al; C to 1 Ru (×4)", "H*": "H to 2 Ru"}, "along_the_path": {"before": {"eV_against_the_top_on_the_structures_mesh": -0.25, "parting_C16–H17_Å": 1.12, "bonded": "C to 1 Ru (×2)"}, "top": {"eV_against_the_top_on_the_structures_mesh": 0.0, "parting_C16–H17_Å": 1.47, "bonded": "C to 1 Al and 1 Ru; H to 1 Ru; C to 1 Ru"}, "after": {"eV_against_the_top_on_the_structures_mesh": -0.88, "parting_C16–H17_Å": 3.01, "bonded": "C to 1 Al and 2 Ru; H to 1 Al and 2 Ru; C to 1 Ru"}}, "at_the_top": {"bonds_to_the_slab_Å": {"C16–Ru(s)": [2.14], "C16–Al(s)": [2.46], "H17–Ru(s)": [1.68], "C18–Ru(s)": [2.43]}, "own_bonds_Å": {"Ru1–C2": 2.18, "Ru1–C4": 2.18, "C2–C4": 1.44, "Ru1–C6": 2.19, "C4–C6": 1.43, "Ru1–C8": 2.19, "C6–C8": 1.43, "Ru1–C10": 2.19, "C2–C10": 1.43, "C8–C10": 1.43, "Ru1–C12": 2.19, "Ru1–C14": 2.16, "C12–C14": 1.43, "Ru1–C16": 2.24, "C14–C16": 1.47, "Ru1–C18": 2.21, "C16–C18": 1.48, "Ru1–C20": 2.19, "C12–C20": 1.43, "C18–C20": 1.44}, "bader_charge_e": -0.25, "bader_charges_e": {"Ru1": 0.64, "C2": -0.1, "C4": -0.1, "C6": -0.1, "C8": -0.1, "C10": -0.1, "C12": -0.09, "C14": -0.17, "C16": -0.38, "C18": -0.2, "C20": -0.1}, "work_function_eV": {"clean": 4.91, "with_it": 4.17}, "d_band_centre_of_the_bonded_atoms_when_clean_eV": -0.83, "largest_move_of_a_slab_atom_Å": 0.16, "wavenumbers_cm-1": "657i 25 33 45 54 64 143 145 189 199 326 373 396 401 407 423 494 530 544 587 594 679 782 787 790 802 808 818 819 823 825 857 875 882 949 988 991 1004 1037 1040 1043 1059 1096 1099 1231 1240 1297 1343 1343 1353 1374 1397 1400 1698 3051 3072 3119 3128 3130 3135 3143 3145 3152", "structure_Å": "Ru1 0.00 0.00 4.03; C2 -1.01 -1.09 5.62; H3 -0.74 -2.09 5.93; C4 -0.47 0.13 6.15; H5 0.28 0.21 6.94; C6 -1.10 1.23 5.48; H7 -0.91 2.28 5.65; C8 -2.02 0.68 4.52; H9 -2.64 1.25 3.83; C10 -1.98 -0.74 4.62; H11 -2.55 -1.44 4.02; C12 2.03 -0.67 3.54; H13 2.68 -1.24 4.20; C14 1.09 -1.23 2.62; H15 0.88 -2.29 2.48; C16 0.45 -0.15 1.84; H17 -1.01 -0.38 1.78; C18 1.03 1.09 2.41; H19 0.62 2.10 2.27; C20 1.97 0.75 3.44; H21 2.57 1.46 4.00; Al(s) 1.63 -1.16 -0.06; Ru(s) -0.81 -0.22 0.12; Ru(s) 1.57 1.46 0.07"}}, "notes": ["RuCp2* is taken as it lands from the gas, with no full bond from its Ru to the slab. A form with one may be much lower, and may be the one in which it lands on another face.", "Whatever has over nine atoms other than H is in a wider cell than the rest. Each energy is taken against its own cell's clean slab.", "In RPBE the reactant lies above the free molecule at this structure, so that method's rates here mean little."], "doubts": ["Some of these results are doubtful; see the notes after them."], "notes_on_the_results": {"doubts": ["Ru(cyclo[CCHCHCHCH])(Cp)* has a ring that lies on the slab, and holds its Ru by only one carbon, so it's well on the way to splitting."]}, "run_times": ["a search for a fragment's poses with the learned potential PET-MAD (133 atoms): 1,678 s on 16 vCPUs (Intel Xeon).", "a search for a step's saddles with the learned potential PET-MAD (133 atoms): 1,391 s on 16 vCPUs (AMD EPYC).", "rev-vdW-DF2 search for a saddle and its ends in our DFT code, with the learned potential PET-MAD choosing the steps, 2 runs (133 atoms): 2,040 to 2,248 s each on 16 vCPUs (AMD EPYC, Intel Xeon).", "rev-vdW-DF2 relaxation of a slab in our DFT code (112 atoms): 59 s on 16 vCPUs (Intel Xeon).", "rev-vdW-DF2 single point on a slab in our DFT code, with a search for lower electronic states, 3 runs (112 to 133 atoms): 66 to 1,214 s each on 16 vCPUs (AMD EPYC, Intel Xeon).", "r²SCAN+rVV10 single point on a slab in our DFT code, with a search for lower electronic states, 2 runs (112 to 133 atoms): 235 to 311 s each on 16 vCPUs (AMD EPYC, Intel Xeon).", "optB88-vdW single point on a slab in our DFT code, with a search for lower electronic states, 2 runs (112 to 133 atoms): 99 to 145 s each on 16 vCPUs (AMD EPYC, Intel Xeon).", "RPBE single point on a slab in our DFT code, with a search for lower electronic states, 2 runs (112 to 133 atoms): 84 to 95 s each on 16 vCPUs (AMD EPYC, Intel Xeon).", "searches for saddles and their ends with a learned potential, and not DFT (133 atoms): 23 s on one shared H100.", "rev-vdW-DF2 force constants of an adsorbate by finite differences in our DFT code, 4 runs (133 atoms): 733 to 2,628 s each on 16 vCPUs (AMD EPYC, Intel Xeon)."]}